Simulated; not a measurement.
{"formula": "GdPt2AlSi", "space_group": "P4/nmm", "property": "electric field gradients and quadrupole couplings", "method": {"name": "r²SCAN", "program": "dft", "known_error": "In our tests on 74 crystals, none a known magnet or with a U, 83 quadrupole couplings lay typically 10% from the measured ones, but small ones can be far off, and in four salts with nearly degenerate d orbitals Fe's Mössbauer splittings were mostly 1.6 to 3 times too large."}, "notes": ["Spin–orbit coupling is left out, which can move the gradients at and beside Gd and Pt. In our tests it moved some heavy elements' by next to nothing, and Bi's in Bi₂Se₃ by over half.", "The gradients are those of the magnetic state, whose order, uneven filling of the orbitals or slight distortion can give a site a gradient or an asymmetry that the structure's symmetry forbids.", "The remaining notes are on the crystal's structure and ground state.", "r²SCAN can choose the wrong magnetic order in a metal."], "caution": "Some of these results are doubtful; see the notes after them.", "values": {"sites": null}, "structure": {"origin_choice": 2, "cell": {"a": 4.174, "c": 10.25}, "sites": [["Gd", "2c", 0.25, 0.25, 0.2471], ["Pt", "2a", 0.75, 0.25, 0], ["Pt", "2c", 0.25, 0.25, 0.6409], ["Al", "2b", 0.75, 0.25, 0.5], ["Si", "2c", 0.25, 0.25, 0.871]], "relaxed_in": "r²SCAN", "starting_structure": "a calculated one from the Open Quantum Materials Database"}, "ground_state": {"method": "r²SCAN", "program": "dft", "energy_above_hull_meV_per_atom": 0, "magnetic_order": "antiferromagnetic"}, "notes_on_the_results": {"notes": ["The gradients are for atoms at rest. Vzz is the tensor's principal value of largest size, in 10²¹ V/m², and η its asymmetry. A site's number counts its element's sites in the structure's order. None is given as a value, since a gradient at Pt didn't settle.", "The gradient at Pt1 didn't settle, since its Vzz of about −0.87 changes by 0.39 on a coarser mesh of k-points.", "At Pt2, Vzz = +1.69 at right angles to c and η = 0.44. A coarser mesh of k-points changes it by 16%.", "By Löwdin's projections, Pt2's d orbitals hold 9.01 electrons, and dxy + dx²−y² − (dxz + dyz)/2 − dz² is −0.03, with z along the axis of Vzz. These counts move charge from anions to cations, so they compare only between sites with like neighbours, and to about 0.03 electron. A positive imbalance makes Vzz more positive, but uneven p orbitals, which aren't counted, often outweigh it.", "Vzz at other sites: Gd +8.88, Al −0.35, Si −1.14.", "At another element's site that isn't called unsure, a coarser mesh of k-points may change the gradient by up to a quarter, or by 0.04 × 10²¹ V/m² where it is small.", "The remaining notes are on the crystal's structure and ground state.", "In its magnetic order, a distortion strains the crystal by up to 0.2%, which is averaged out in the structure that is given."]}, "run_times": {"this_property": ["r²SCAN single point with electric field gradients, 2 runs (20 atoms, spin-polarised, 800 eV cutoff): 67 s (280 k-points) and 8.6 min (540 k-points) on 16 vCPUs.", "r²SCAN single point (20 atoms, 288 k-points, spin-polarised): 2.0 min on 16 vCPUs (Intel Xeon).", "Together these used 3.1 vCPU-hours."]}}